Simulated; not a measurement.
{"formula": "ZnCrF6", "space_group": "R-3", "property": "orbital make-up of the electronic states", "method": {"name": "r²SCAN+U (U = 1 eV on Cr), with Löwdin's projections of the states", "program": "our DFT code", "known_error": "In our tests on eleven compounds of Cr to Ni, VASP's U, which acts on other orbitals than our DFT code's, gave the d states 1 to 9 points more of the valence edge, in one made the lowest empty state another band's, and moved the d states' centre up by up to 0.4 eV and the anion's p down by up to 0.6 in the five where those were compared, while another choice of orbitals often changes a share by 10 to 60% of itself."}, "notes": ["Our DFT code projects the states on free atoms' orbitals, made orthogonal by Löwdin's method, and our own script averages over energy, so counts and shares are approximate.", "A shell's centre is the mean energy of the middle 80% of its filled states, over all its element's atoms, and its marks are the means around their 10% and 90% points. Its count includes its share of the bonds, so a formally empty shell has one too.", "What a shell has below the lowest energy that is counted, as in the 2s bands of N, O and F, is left out, so its count can be short.", "In our tests against measurement (in arXiv:1505.05245 and arXiv:2007.11150), r²SCAN put the d states of Zn and Cd 1.6 to 3.2 eV too high.", "Energies are from the valence-band top, and states are counted down to −12 eV, or −17 for Zn 3d. A shell may have gaps between its marks, so its centre is a mean and needn't be a level. Weight in a distant band can pull a mark far out, and the centre too.", "The U lowers the filled states of the shell that it acts on and raises the empty ones, so these figures depend on its size.", "The shares of the highest filled and the lowest empty state are means over any states that are degenerate with them. Those within 0.3 eV can differ, since a flatter band nearby can outweigh that state.", "The rest of the states lies in shells that aren't named, such as most elements' outer s, or in no orbital, as between the atoms. Most metals' empty p shells aren't projected on, so their neighbours' counts and shares take in part of that weight.", "The remaining notes are on the crystal's structure and ground state.", "In our tests on five chlorides and bromides, the gap in r²SCAN with a U was up to 1.5 eV too narrow. We have tested no fluoride, whose gap may be several eV too narrow.", "r²SCAN+U can choose the wrong magnetic order, or give one to a crystal that really has none."], "caution": "The crystal's structure or ground state is in some doubt; see the notes after the results.", "values": {"filled_shells": {"Zn 3d": {"electrons_per_atom": 9.9, "centre_eV": -3.3, "lower_mark_eV": -5.2, "upper_mark_eV": -1.4}, "Cr 3d": {"electrons_per_atom": 3.6, "centre_eV": -3.28, "lower_mark_eV": -5.7, "upper_mark_eV": -0.1}, "F 2p": {"electrons_per_atom": 5.6, "centre_eV": -3.2, "lower_mark_eV": -5.4, "upper_mark_eV": -1.5}}, "shares_within_0.3_eV_of_the_valence_band_top_percent": {"Cr 3d": 50, "F 2p": 43, "Zn 3d": 3, "the rest": 4}, "shares_within_0.3_eV_of_the_conduction_band_bottom_percent": {"Cr 3d": 68, "F 2p": 27, "the rest": 4}, "shares_of_the_highest_filled_state_percent": {"Cr 3d": 48, "F 2p": 43, "Zn 3d": 5, "the rest": 4}, "shares_of_the_lowest_empty_state_percent": {"Cr 3d": 70, "F 2p": 24, "Zn 3d": 1, "the rest": 5}, "other_spins_edge_below_the_valence_band_top_eV": 1.01, "other_spins_edge_above_the_conduction_band_bottom_eV": 1.57, "top_and_bottom_have_opposite_spins": false}, "structure": {"cell": {"a": 4.98, "c": 13.337}, "sites": [["Zn", "3a", 0, 0, 0], ["Cr", "3b", 0, 0, 0.5], ["F", "18f", 0.0198, 0.3843, 0.2462]], "relaxed_in": "r²SCAN+U (U = 1 eV on Cr)", "starting_structure": "a calculated one from the Materials Project"}, "ground_state": {"method": "r²SCAN+U", "program": "our DFT code", "energy_above_hull_meV_per_atom": 0, "magnetic_order": "ferromagnetic"}, "notes_on_the_results": {"notes": ["The remaining notes are on the crystal's structure and ground state.", "The electrons with a U may settle in several states, and this is the lowest that a search found in this cell."]}, "run_times": {"this_property": ["Our DFT code, r²SCAN+U single point with density of states (8 atoms, 6×6×6 k-mesh, 14×14×14 k-mesh for the density of states, spin-polarised): 18 s on 16 vCPUs (AMD EPYC)."]}}